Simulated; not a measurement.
{"reaction": "AlMe3(NHMe2) → AlMe3 + HNMe2", "what": "Loss of NHMe2 from (dimethylamine)trimethylaluminium as a neutral molecule, in the gas", "ligands": {"Me": "methyl", "NHMe2": "dimethylamine"}, "about": "Each species is calculated as one uncharged molecule in vacuum, in its lowest form found, whatever its form in a real solid, liquid or vapour. Molecules are chosen to fill series, and some have never been made.", "series": ["Loss of NHMe2 from MMe3(NHMe2) as a neutral molecule, in the gas", "Loss of L from AlMe3L as a neutral molecule, in the gas", "Loss of NHMe2 from Al(NHMe2)Z3 as a neutral molecule, in the gas"], "method": {"program": "The DFT code, in Gaussian basis sets, with all electrons and scalar relativity (X2C).", "structures": "Shapes, conformers and spins were searched with the learned potential OrbMol-v2. The lowest few of each spin were then relaxed in PBE0-D3(BJ), which also gave the harmonic vibrations. That used x2c-TZVPPall on C and H, and the energies' basis on other atoms.", "energies": "Single points on those structures, each with a search for lower electronic states, in x2c-TZVPPall (quadruple zeta from K on) with added diffuse functions, and with no counterpoise correction. Open shells are unrestricted, and so is a singlet where that lowers it. Each species has the spin that is lowest in ωB97M-V, which is the main method. ωB97M(2) is a double hybrid.", "CCSD(T)": "On restricted Hartree–Fock orbitals, in x2c-TZVPPall, plus MP2's change on going to x2c-QZVPPall with added diffuse functions. Hf to Hg instead have cc-pwCVTZ-PP and cc-pwCVQZ-PP, with core potentials. The valence is correlated, with any shells just under it, and the rest is frozen. It isn't extrapolated to a complete basis.", "thermal_terms": "An ideal gas at 1 bar, of rigid rotors with PBE0-D3(BJ)'s unscaled harmonic vibrations. The entropy of modes under about 100 cm⁻¹ is damped by Grimme's formula. Only one conformer counts, so entropies and free energies of floppy molecules are rough. All the methods share these terms, and the spin–orbit shift.", "charges_and_bond_orders": "Intrinsic charges and spin populations come from the DFT code's own form of intrinsic atomic orbitals, and bond orders are Wiberg–Mayer indices in similar orbitals.", "spin_orbit_coupling": "Only degenerate radicals' first-order lowering is counted, from their PBE0 orbitals, or for a free atom from the DFT code's built-in PBE atom."}, "check_against_measurements": "On 25 measured binding enthalpies of neutral ligands (mostly CO on transition metals, and amines and ethers on group 13), ωB97M-V is off by a mean of 13 kJ/mol (12%), and misses the marks that were set beforehand. Its changes between like molecules are 52% off, and 23 of the 27 clear ones have the right sign. The other methods' mean errors are PBE0-D3(BJ) 14% (a miss), r²SCAN-D4 17% (a miss), ωB97M(2) 27% (a miss), CCSD(T) 9.9% on 18. CCSD(T)'s leaves out 2 cases with a free Cu atom or opposed spins, withheld by a rule made after this check showed that such values can be far off.", "check_of_the_search": "Of 139 random reactions that were searched again, with 2.5 times the effort and other random starts, 0 of 263 species and 2 of 32 saddles came out over 4 kJ/mol lower. The largest fall in a barrier was 41 kJ/mol (13%). The reaction enthalpies moved by a mean of 0.1 kJ/mol (0.04%). That leaves out 1 whose repeat hadn't ended.", "products_less_reactants": {"enthalpy_at_298_K_kJ_per_mol": {"ωB97M-V": 115.8, "PBE0-D3(BJ)": 114.8, "r²SCAN-D4": 117.0, "ωB97M(2)": 116.5, "CCSD(T)": 119.9}, "agreement": "The 5 values agree on its sign. They span 5 kJ/mol, or 4% of ωB97M-V's.", "its_parts_kJ_per_mol": {"ωB97M-V electronic energy": 124.7, "spin–orbit shift": 0.0, "PBE0-D3(BJ) zero-point energy": -11.0, "heating to 298 K": 2.1}, "PBE0-D3(BJ)_entropy_at_298_K_J_per_mol_K": 173, "ωB97M-V_Gibbs_energy_at_1_bar_kJ_per_mol": {"298 K": 64, "500 K": 30, "700 K": -2}, "D3(BJ)_dispersion's_part_of_PBE0's_value_kJ_per_mol": 18.5}, "the_broken_bond_in_PBE0-D3(BJ)": {"ligand": "NHMe2", "distances_Å": {"Al–N": 2.073}, "bond_order": 0.39, "relaxed_force_constant_N_per_m": 103, "ligand's_intrinsic_charge_e": 0.25, "ligand's_Bader_charge_e": 0.02, "electronic_energy_to_part_the_unrelaxed_fragments_kJ_per_mol": 148, "their_relaxation_afterwards_kJ_per_mol": {"the rest": -22, "the ligand": -2}}, "ceilings_on_the_rate": {"method": "A rough ceiling, as no path was searched: the equilibrium constant, times the rate at which the two products would rejoin if every collision of hard spheres 5 Å across did so, and at most kT/h. A barrier to rejoining, a change of spin or the need to line up makes the real rate lower, perhaps by powers of ten. It's the forward rate alone, in the high-pressure limit, so a small molecule at a reactor's pressure can be far slower, and a surface far faster. The rates aren't checked against measurements, and an error of 10 kJ/mol changes one 8-fold at 300 °C. The methods share their entropies, whose error can be tenfold too, and isn't in the spread.", "200 °C": {"log10_of_the_rate_per_s": {"ωB97M-V": 6.0, "PBE0-D3(BJ)": 6.1, "r²SCAN-D4": 5.9, "ωB97M(2)": 5.9, "CCSD(T)": 5.6}, "spread_across_methods_in_powers_of_ten": 0.6, "in_ωB97M-V": {"set_by": "the products' parting", "ΔH_kJ_per_mol": 114, "log10_of_the_prefactor_of_exp(−ΔH/RT)_per_s": 18.6}}, "300 °C": {"log10_of_the_rate_per_s": {"ωB97M-V": 8.1, "PBE0-D3(BJ)": 8.2, "r²SCAN-D4": 8.0, "ωB97M(2)": 8.1, "CCSD(T)": 7.8}, "spread_across_methods_in_powers_of_ten": 0.5, "in_ωB97M-V": {"set_by": "the products' parting", "ΔH_kJ_per_mol": 112, "log10_of_the_prefactor_of_exp(−ΔH/RT)_per_s": 18.4}}, "400 °C": {"log10_of_the_rate_per_s": {"ωB97M-V": 9.6, "PBE0-D3(BJ)": 9.7, "r²SCAN-D4": 9.5, "ωB97M(2)": 9.6, "CCSD(T)": 9.3}, "spread_across_methods_in_powers_of_ten": 0.4, "in_ωB97M-V": {"set_by": "the products' parting", "ΔH_kJ_per_mol": 111, "log10_of_the_prefactor_of_exp(−ΔH/RT)_per_s": 18.2}}}, "species": [{"species": "AlMe3(NHMe2)", "name": "(dimethylamine)trimethylaluminium", "formula": "C5H16AlN", "spin": "singlet", "starts_relaxed": {"by the learned potential": 40, "by DFT, until clearly higher": 1}, "in_PBE0-D3(BJ)": {"bonds_to_the_centre": [{"ligand": "Me", "count": 3, "distances_Å": {"Al–C": 1.983}, "bond_order": 0.78, "relaxed_force_constant_N_per_m": 206, "ligand's_intrinsic_charge_e": -0.44}, {"ligand": "NHMe2", "count": 1, "distances_Å": {"Al–N": 2.073}, "bond_order": 0.39, "relaxed_force_constant_N_per_m": 103, "ligand's_intrinsic_charge_e": 0.25}], "angles_degrees": {"C–Al–C": [115, 117], "C–Al–N": [100, 101, 102]}, "centre's_charge_e": {"intrinsic": 1.06, "Bader": 2.35}, "dipole_moment_D": 4.81, "highest_filled_level_eV": -6.75, "orbital_gap_eV": 6.23, "zero_point_energy_kJ_per_mol": 531.3, "entropy_at_298_K_J_per_mol_K": 454, "strongest_harmonic_infrared_bands_[cm⁻¹,km/mol]": [[704, 168], [727, 233], [1214, 122], [3045, 79], [3094, 98]], "atoms_Å": "Al 0.000 0.000 0.000; C -1.140 -0.532 1.533; H -1.225 0.297 2.243; H -2.167 -0.783 1.240; H -0.748 -1.382 2.101; C -0.668 1.537 -1.061; H -0.022 1.805 -1.904; H -1.677 1.382 -1.462; H -0.731 2.429 -0.429; C 1.961 -0.132 0.252; H 2.532 -0.017 -0.675; H 2.282 -1.067 0.721; H 2.300 0.671 0.916; C -0.042 -2.864 -0.734; N -0.384 -1.561 -1.309; C 0.242 -1.362 -2.619; H 1.029 -2.890 -0.539; H -0.300 -3.683 -1.412; H -0.568 -2.991 0.211; H -1.392 -1.520 -1.428; H -0.083 -0.411 -3.034; H -0.008 -2.172 -3.310; H 1.324 -1.331 -2.487"}}, {"species": "AlMe3", "name": "trimethylaluminium (TMA)", "formula": "C3H9Al", "spin": "singlet", "starts_relaxed": {"by the learned potential": 16, "by DFT, until clearly higher": 1}, "in_PBE0-D3(BJ)": {"bonds_to_the_centre": [{"ligand": "Me", "count": 3, "distances_Å": {"Al–C": 1.957}, "bond_order": 0.82, "relaxed_force_constant_N_per_m": 226, "ligand's_intrinsic_charge_e": -0.39}], "angles_degrees": {"C–Al–C": [119, 120, 121]}, "centre's_charge_e": {"intrinsic": 1.19, "Bader": 2.3}, "dipole_moment_D": 0.01, "highest_filled_level_eV": -7.54, "orbital_gap_eV": 7.11, "zero_point_energy_kJ_per_mol": 277.2, "entropy_at_298_K_J_per_mol_K": 356, "strongest_harmonic_infrared_bands_[cm⁻¹,km/mol]": [[710, 88], [755, 318], [1215, 91], [3097, 34], [3124, 45]], "atoms_Å": "Al 0.000 0.000 0.000; C -1.890 -0.506 -0.038; H -2.042 -1.444 0.507; H -2.235 -0.693 -1.060; H -2.550 0.240 0.410; C 0.627 1.535 1.042; H -0.177 2.063 1.559; H 1.144 2.259 0.404; H 1.358 1.224 1.796; C 1.309 -1.064 -0.994; H 1.976 -1.596 -0.306; H 0.851 -1.812 -1.645; H 1.955 -0.432 -1.612"}}, {"species": "HNMe2", "name": "dimethylamine", "formula": "C2H7N", "smiles": "CNC", "spin": "singlet"}], "run_times": ["search over shapes, conformers and spins, with the learned potential OrbMol-v2, 3 runs (10 to 23 atoms): 16 to 100 s each on 4 vCPUs (AMD EPYC, Intel Xeon).", "PBE0-D3(BJ) relaxations and vibrations, in the DFT code (23 atoms): 149 s on 8 vCPUs (Intel Xeon).", "single points in four functionals, with PBE0's charges and bond orders, in the DFT code (23 atoms): 99 s on 8 vCPUs (AMD EPYC).", "PBE0-D3(BJ) relaxations and vibrations, in the DFT code, 2 runs (10 to 13 atoms): 17 to 23 s each on 4 vCPUs (AMD EPYC).", "single points in four functionals, with PBE0's charges and bond orders, in the DFT code, 2 runs (10 to 13 atoms): 28 to 45 s each on 4 vCPUs (AMD EPYC).", "CCSD(T) in a triple-zeta basis, and MP2 in a quadruple-zeta one, in the DFT code, 2 runs (13 to 23 atoms): 12 to 336 s each on 16 vCPUs (AMD EPYC).", "CCSD(T) in a triple-zeta basis, and MP2 in a quadruple-zeta one, in the DFT code (10 atoms): 11 s on 8 vCPUs (AMD EPYC).", "PBE0-D3(BJ) single points of the two unrelaxed fragments, in the DFT code (13 atoms): 6 s on 4 vCPUs (AMD EPYC)."]}